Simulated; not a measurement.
{"property": "binding energies and charge levels of a defect pair", "host": "monoclinic HfO₂", "formula": "HfO2", "space_group": "P2_1/c", "defect": "F on a site of O next to Y on a site of Hf", "symbol": "F_O–Y_Hf", "method": "The defects' values and the gaps are calculated by DFT, and not measured. The main ones are the hybrid HSE06's, with PBE0's and r²SCAN's beside them where those were obtained. The program is the DFT code, a plane-wave PAW code, at 420 eV, with one mean-value k-point in each supercell. In every functional the cell is held at r²SCAN's lattice, and the host's sites and the distances between them are r²SCAN's. At each charge r²SCAN relaxed many starts in the small cell (sites, bonds made or broken, spins and random moves), and the best of those in the main cell. HSE06 then relaxed the best few at the charges that might be stable, with further starts where a carrier might settle on one atom. PBE0, whose gap is wider, relaxed HSE06's lowest states again. Charged cells have Kumagai and Oba's correction (Phys. Rev. B 89, 195205), by our own code, with the static permittivity. Band edges are the perfect crystal's in the same functional, a hybrid's from a coarse mesh plus r²SCAN's change to a fine one, and they aren't shifted to the measured gap. As a check of the size, r²SCAN's lowest structures were relaxed again in the large cell. There is no spin–orbit coupling, dispersion term or vibrational energy. Each run's spin is collinear and fixed. Open shells with no net spin were tried only on dangling bonds in a covalent crystal, or where some moments had turned over by themselves. Holes on separate anions were mostly tried only with parallel spins, so their net spin is undecided.", "known_error": "Against 60 measured levels of pairs, most of them in Si and none a deep one in an oxide, this method's HSE06 missed by 0.09 eV on average and by at most 0.42, so close levels or spins may be in the wrong order, and 14 of the 60 came out metastable or at or beyond a band's edge. Against 18 measured binding energies HSE06 missed by 0.21 eV on average and by at most 0.74, nearly always binding too strongly. Other functionals' values weren't checked against measurements. Levels in wide-gap oxides and nitrides are probably less sure, since they move with the share of exact exchange. The large cell moved about 95% of r²SCAN's levels and bindings by 0.09 eV or less, though it tends to move a layered host's further. Searching 61 defects again, with three times the random moves, found a lower state in HSE06 for 5 of them, by 0.2 to 0.5 eV, and at 7 of 183 stable charges.", "definitions": "The two parts are nearest neighbours of their kinds of site, and an interstitial lies beside its partner or on an atom beside it. A binding energy is the separate parts' energy less the pair's, so it's positive where they attract. At a fixed charge the parts share it in the cheapest way that their counted states allow, which may leave a hole (h⁺) or an electron (e⁻) to the crystal. At a given Fermi level each has its own stable charge, and electrons come and go at that level. A neutral defect is the lowest of its neutral state and its charged ones with their carriers given to the crystal, at the band's edge or self-trapped. Each charge has the lowest sites, shape and spin that were found for it, so a level may join states on unlike sites. Levels are thermodynamic. Stable charges, structures and unlabelled values are HSE06's. A level at or just beyond an edge is of a localised state, and may lie inside the real gap, above all where HSE06's is too narrow. Another functional's values are for the same charges, from its own valence band, and may lie outside its own gap. They're left out where no such state was obtained in it, or its lowest isn't counted. A state isn't counted if a carrier has over 30% of its weight spread on the far half of the atoms, so shallow, hydrogen-like levels are missing, and such a donor or acceptor shows as charged across the gap. Nor is one in which the host breaks down at an extreme charge, by joining its anions with more holes than the parts bring or by further atoms leaving their sites, though most that have a milder charge's shape do count, as do most pairs with v_O at +2. Such states weren't searched in full. A state's energy is its cell's less the perfect cell's, with its electrons exchanged at the valence band's top and no reservoir for its atoms. Its nearest atoms are in Å from its middle. An atom's moment is the spin in its share of the cell, which can be a neighbour's dangling bond's. A small v is a vacancy.", "notes_with_values_in_HSE06_unless_they_name_another_method": ["Some of these results are doubtful; see the notes after them."], "band_gap_eV": {"HSE06": 5.69, "PBE0": 6.45, "r2SCAN": 4.59}, "binding_energies": {"at_fixed_charge": [{"reaction": "F_O(+1) + Y_Hf(0) → F_O–Y_Hf(+1)", "binding_eV": {"HSE06": 0.28, "PBE0": 0.28}}, {"reaction": "F_O(+1) + Y_Hf(-1) → F_O–Y_Hf(0)", "binding_eV": {"HSE06": 0.52, "PBE0": 0.52, "r2SCAN": 0.5, "r2SCAN_in_the_large_cell": 0.51}}, {"reaction": "F_O(0) + Y_Hf(-1) → F_O–Y_Hf(-1)", "binding_eV": {"HSE06": 0.4, "PBE0": 0.4}}], "by_fermi_level_in_HSE06": [{"fermi_level": "the host's own trapped hole's", "reaction": "F_O(+1) + Y_Hf(+1) + e⁻ → F_O–Y_Hf(+1)", "doubt": "Undecided, since in HSE06 it would move by -0.9 eV with the rearranged states that aren't counted.", "binding_eV": {"HSE06": 0.13}}, {"fermi_level": "mid-gap", "reaction": "F_O(+1) + Y_Hf(-1) → F_O–Y_Hf(0)", "binding_eV": {"HSE06": 0.52}}, {"fermi_level": "the conduction band's bottom", "reaction": "F_O(-1) + Y_Hf(-1) → F_O–Y_Hf(-1) + e⁻", "binding_eV": {"HSE06": 0.36}}], "between_neutral_defects_in_HSE06": {"binding_eV": {"HSE06": 5.57}, "with_their_carriers_in_the_crystal": []}, "further_apart_in_r2SCAN": {"charge": 0, "about": "Some pairings beyond nearest neighbours, on the nearest pair's kinds of site, each relaxed once at its spin, with no search. A negative energy means that it's bound more strongly.", "pairings": [{"sites_apart_Å": 3.57, "energy_above_the_nearest_pair_eV": {"r2SCAN": 0.3}}, {"sites_apart_Å": 3.73, "energy_above_the_nearest_pair_eV": {"r2SCAN": 0.34}}, {"sites_apart_Å": 3.92, "energy_above_the_nearest_pair_eV": {"r2SCAN": 0.31}}, {"sites_apart_Å": 4.28, "energy_above_the_nearest_pair_eV": {"r2SCAN": 0.34}}, {"sites_apart_Å": 4.52, "energy_above_the_nearest_pair_eV": {"r2SCAN": 0.32}}, {"sites_apart_Å": 4.77, "energy_above_the_nearest_pair_eV": {"r2SCAN": 0.3}}, {"sites_apart_Å": 4.87, "energy_above_the_nearest_pair_eV": {"r2SCAN": 0.35}}, {"sites_apart_Å": 4.98, "energy_above_the_nearest_pair_eV": {"r2SCAN": 0.35}}]}}, "stable_charges_in_HSE06": [1, 0, -1], "charge_transition_levels": [{"transition": "(+1/0)", "above_valence_band_eV": {"HSE06": 0.23, "PBE0": 0.61}, "below_conduction_band_in_HSE06_eV": 5.45}, {"transition": "(0/-1)", "above_valence_band_eV": {"HSE06": 5.64, "PBE0": 6.05, "r2SCAN": 4.79, "r2SCAN_in_the_large_cell": 4.79}, "below_conduction_band_in_HSE06_eV": 0.05}], "levels_at_or_just_beyond_an_edge_in_HSE06": [{"transition": "(-1/-2)", "above_valence_band_eV": {"HSE06": 5.79, "PBE0": 6.19, "r2SCAN": 4.93, "r2SCAN_in_the_large_cell": 4.91}, "below_conduction_band_in_HSE06_eV": -0.1, "below_conduction_band_in_PBE0_eV": 0.26}], "parts_alone": {"F_O": {"stable_charges_in_HSE06": [1, 0, -1], "charge_transition_levels": [{"transition": "(+1/0)", "above_valence_band_eV": {"HSE06": 5.53, "PBE0": 5.93}, "below_conduction_band_in_HSE06_eV": 0.16}, {"transition": "(0/-1)", "above_valence_band_eV": {"HSE06": 5.65, "PBE0": 6.05}, "below_conduction_band_in_HSE06_eV": 0.04}]}, "Y_Hf": {"stable_charges_in_HSE06": [1, 0, -1], "charge_transition_levels": [{"transition": "(+1/0)", "above_valence_band_eV": {"HSE06": 0.25, "PBE0": 0.63}, "below_conduction_band_in_HSE06_eV": 5.44}, {"transition": "(0/-1)", "above_valence_band_eV": {"HSE06": 0.47, "PBE0": 0.85}, "below_conduction_band_in_HSE06_eV": 5.22}]}}, "states": [{"method": "HSE06", "charge": 1, "stable_for_fermi_levels_eV": [0.0, 0.23], "net_spin_μB": 1, "structure": "One F lies on a 3-fold site of O, with 2 Hf at 2.11 to 2.26 Å, 1 Y at 2.22 Å and 3 O at 2.49 to 2.72 Å. One Y lies on a 7-fold site of Hf, with 6 O at 2.15 to 2.40 Å and 1 F at 2.22 Å. Those two atoms are 2.22 Å apart. Its largest moments, in μB, are 0.74 on O.", "energy_eV": {"HSE06": 11629.198}, "of_which_Kumagai_Oba_correction_eV": 0.012, "nearest_atoms": ["F 0.64 0.85 -0.33", "Y -0.64 -0.85 0.33", "Hf 2.43 1.93 -0.08", "O 1.25 -1.82 0.70", "O -1.33 -2.29 -1.14", "O -1.74 -2.33 1.59", "Hf -0.20 1.49 -2.34", "O -2.17 0.43 1.42", "O -1.69 0.36 -1.33", "O 0.28 0.07 2.35", "O 1.56 2.50 -1.95", "O 1.14 3.35 0.63", "O 0.99 -0.07 -2.93", "O 2.95 0.41 1.33", "O -1.22 2.97 -1.06", "O 3.37 0.33 -1.28"], "next_state_found": {"method": "HSE06", "higher_by_eV": {"HSE06": 0.09}, "net_spin_μB": 1, "structure": "One F lies on a 3-fold site of O, with 2 Hf at 2.12 to 2.26 Å, 1 Y at 2.24 Å and 3 O at 2.50 to 2.71 Å. One Y lies on a 7-fold site of Hf, with 6 O at 2.21 to 2.33 Å and 1 F at 2.24 Å. Those two atoms are 2.24 Å apart. Its largest moments, in μB, are 0.49 on O and 0.44 on O."}}, {"method": "HSE06", "charge": 0, "stable_for_fermi_levels_eV": [0.23, 5.64], "net_spin_μB": 0, "structure": "One F lies on a 3-fold site of O, with 2 Hf at 2.11 to 2.24 Å, 1 Y at 2.24 Å and 3 O at 2.48 to 2.72 Å. One Y lies on a 7-fold site of Hf, with 6 O at 2.15 to 2.33 Å and 1 F at 2.24 Å. Those two atoms are 2.24 Å apart.", "energy_eV": {"HSE06": 11629.43}, "of_which_Kumagai_Oba_correction_eV": 0, "nearest_atoms": ["F 0.64 0.84 -0.37", "Y -0.64 -0.84 0.37", "Hf 2.43 1.93 -0.08", "O 1.25 -1.82 0.64", "O -1.33 -2.30 -1.14", "Hf -0.20 1.47 -2.35", "O -1.76 -2.36 1.58", "O 0.20 -0.03 2.29", "O -2.24 0.42 1.39", "O -1.69 0.35 -1.34", "O 1.56 2.51 -1.96", "O 1.13 3.33 0.63", "O 0.99 -0.07 -2.95", "O 2.97 0.41 1.31", "O -1.22 2.96 -1.08", "O 3.37 0.32 -1.29"], "next_state_found": {"method": "HSE06", "higher_by_eV": {"HSE06": 0.04}, "net_spin_μB": 0, "structure": "One F lies on a 3-fold site of O, with 2 Hf at 2.16 to 2.17 Å, 1 Y at 2.34 Å and 5 O at 2.59 to 2.77 Å. One Y lies on a 7-fold site of Hf, with 6 O at 2.16 to 2.32 Å and 1 F at 2.34 Å. Those two atoms are 2.34 Å apart."}}, {"method": "HSE06", "charge": -1, "stable_for_fermi_levels_eV": [5.64, 5.69], "net_spin_μB": 1, "structure": "One F lies on a 3-fold site of O, with 2 Hf at 2.16 to 2.22 Å, 1 Y at 2.24 Å and 4 O at 2.48 to 2.76 Å. One Y lies on a 7-fold site of Hf, with 6 O at 2.15 to 2.33 Å and 1 F at 2.24 Å. Those two atoms are 2.24 Å apart. Its largest moments, in μB, are 0.28 on Hf.", "energy_eV": {"HSE06": 11635.069}, "of_which_Kumagai_Oba_correction_eV": 0.139, "nearest_atoms": ["F 0.63 0.85 -0.36", "Y -0.63 -0.85 0.36", "O 1.25 -1.83 0.64", "Hf 2.45 1.99 -0.12", "O -1.33 -2.32 -1.14", "Hf -0.19 1.45 -2.33", "O 0.19 -0.06 2.30", "O -1.76 -2.38 1.58", "O -2.24 0.40 1.39", "O -1.69 0.33 -1.34", "O 1.57 2.48 -1.97", "O 1.05 3.28 0.70", "O 0.99 -0.10 -2.94", "O -1.23 2.94 -1.07", "O 2.97 0.40 1.33", "O 3.38 0.28 -1.29"], "next_state_found": {"method": "HSE06", "higher_by_eV": {"HSE06": 0.06}, "net_spin_μB": 1, "structure": "One F lies on a 3-fold site of O, with 2 Hf at 2.16 to 2.23 Å, 1 Y at 2.32 Å and 5 O at 2.59 to 2.73 Å. One Y lies on a 7-fold site of Hf, with 6 O at 2.16 to 2.32 Å and 1 F at 2.32 Å. Those two atoms are 2.32 Å apart. Its largest moments, in μB, are 0.29 on Hf."}}, {"method": "HSE06", "charge": -2, "stable_for_fermi_levels_eV": null, "net_spin_μB": 0, "structure": "One F lies on a 3-fold site of O, with 2 Hf at 2.20 to 2.21 Å, 1 Y at 2.23 Å and 4 O at 2.47 to 2.77 Å. One Y lies on a 7-fold site of Hf, with 6 O at 2.15 to 2.33 Å and 1 F at 2.23 Å. Those two atoms are 2.23 Å apart.", "energy_eV": {"HSE06": 11640.857}, "of_which_Kumagai_Oba_correction_eV": 0.472}, {"method": "HSE06", "charge": -3, "stable_for_fermi_levels_eV": null, "net_spin_μB": 1, "structure": "One F lies 0.32 Å from a 3-fold site of O, with 2 Hf at 2.17 to 2.18 Å, 1 Y at 2.31 Å and 6 O at 2.59 to 2.78 Å. One Y lies on a 7-fold site of Hf, with 6 O at 2.17 to 2.34 Å and 1 F at 2.31 Å. Those two atoms are 2.31 Å apart. Its largest moments, in μB, are 0.26 on Hf and 0.20 on Hf.", "energy_eV": {"HSE06": 11646.847}, "of_which_Kumagai_Oba_correction_eV": 0.89}, {"method": "HSE06", "charge": -4, "stable_for_fermi_levels_eV": null, "net_spin_μB": 0, "structure": "One F lies on a 3-fold site of O, with 2 Hf at 2.17 to 2.33 Å, 1 Y at 2.21 Å and 4 O at 2.47 to 2.69 Å. One Y lies on a 7-fold site of Hf, with 6 O at 2.15 to 2.30 Å and 1 F at 2.21 Å. Those two atoms are 2.21 Å apart.", "energy_eV": {"HSE06": 11652.84}, "of_which_Kumagai_Oba_correction_eV": 1.484}, {"method": "HSE06", "charge": -6, "stable_for_fermi_levels_eV": null, "net_spin_μB": 0, "structure": "One F lies 0.34 Å from a 3-fold site of O, with 1 Y at 2.17 Å, 2 Hf at 2.20 to 2.26 Å and 5 O at 2.50 to 2.73 Å. One Y lies on a 7-fold site of Hf, with 6 O at 2.15 to 2.34 Å and 1 F at 2.17 Å. Those two atoms are 2.17 Å apart. Of the host's other atoms, these have drawn together: Hf–Hf from 3.42 to 2.85 Å.", "energy_eV": {"HSE06": 11665.644}, "of_which_Kumagai_Oba_correction_eV": 3.044}], "search": {"charges_tried": [-6, -5, -4, -3, -2, -1, 0, 1, 2], "r2SCAN_relaxations_in_the_small_cell": 455, "r2SCAN_relaxations_in_the_main_cell": 40, "HSE06_relaxations": 29}, "host_crystal": {"lattice": "relaxed in r²SCAN", "primitive_cell_Å": ["5.1140 0.0000 -0.0063", "0.0000 5.1815 0.0000", "-0.8642 0.0000 5.2243"], "atoms_Å": ["Hf 0.8923 0.2168 1.5230", "Hf 3.3574 4.9648 3.6950", "Hf 3.7896 2.8075 1.0828", "Hf 0.4602 2.3740 4.1351", "O -0.1845 3.8465 2.7241", "O 4.4343 1.3350 2.4938", "O 4.0022 1.2557 5.1060", "O 0.2476 3.9258 0.1120", "O 1.6318 0.8613 3.4243", "O 2.6180 4.3202 1.7937", "O 2.1859 3.4521 4.4058", "O 2.0639 1.7294 0.8121"], "static_permittivity_in_r2SCAN_xx_yy_zz": [19.8, 18.3, 15.0], "supercells": {"small": {"atoms": 96, "nearest_image_Å": 10.6}, "main": {"atoms": 144, "nearest_image_Å": 12.4, "matrix": [[-1, 2, -1], [1, 2, 1], [2, -1, -1]], "k_point": [0.23, -0.23, -0.208]}, "large": {"atoms": 288, "nearest_image_Å": 15.9}}}, "notes_on_the_results": {"notes_with_values_in_HSE06_unless_they_name_another_method": ["As the cell gives it, F_O would also take the charge -2 within 0.3 eV of the conduction band. That isn't counted, as those electrons may be the host's own, and so may those of any level as near to that band.", "Y_Hf(+1) has a state in which atoms of the host have joined or left their sites to take the further holes, which isn't counted. It would lie under the less positive charges for a Fermi level below 0.79 eV. The state that is given lies 0.87 eV above it.", "Y_Hf(+2) has a state in which atoms of the host have joined or left their sites to take the further holes, which isn't counted. It would lie under the less positive charges for a Fermi level below 0.56 eV.", "In HSE06 the host traps a hole by itself, 0.10 eV from the band's edge, so a further one that a defect holds no more than 0.05 eV deeper isn't counted."]}, "run_times": ["search of many r²SCAN relaxations, four at a time, in the small cell, 12 runs (96 atoms): 1,080 to 4,719 s each on 16 vCPUs (AMD EPYC).", "r²SCAN relaxation, in the main cell, 49 runs: 73 to 677 s each on 8 vCPUs (AMD EPYC).", "HSE06 band edges, in the primitive cell (12 atoms): 17 s on 32 vCPUs (AMD EPYC).", "r²SCAN band edges, in the primitive cell, 2 runs (12 atoms): 8 to 42 s each on 32 vCPUs (AMD EPYC).", "HSE06 relaxation, in the main cell, 30 runs: 7 to 39 s each on one H100.", "r²SCAN relaxation, in the large cell: 94 s on 32 vCPUs (AMD EPYC).", "r²SCAN relaxation, in the large cell, 3 runs: 6 to 12 s each on one H100.", "PBE0 relaxation, in the main cell, 6 runs: 6 to 17 s each on one H100.", "PBE0 band edges, in the primitive cell (12 atoms): 15 s on 32 vCPUs (AMD EPYC)."]}